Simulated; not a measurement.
{"formula": "Na2BeSiO4", "space_group": "P2_1/c", "property": "effective masses", "method": {"name": "r²SCAN without spin–orbit coupling or phonons, as the bare bands' conductivity masses, averaged over each edge's carriers at 300 K", "program": "The DFT code and BoltzTraP2 26.3.1", "known_error": "We have no test on bands as narrow as its holes', whose masses depend strongly on the functional, and whose real carriers often hop as small polarons, while in our tests the electrons' masses of 12 semiconductors were 8% off HSE06's."}, "notes": ["A carrier's mass is the harmonic mean over directions.", "The distance to the next band is the least at one k-point, among the states within 0.1 eV of the edge.", "Coordinates of k are in the reciprocal axes of the conventional cell.", "The remaining notes are on the crystal's structure and ground state.", "The gap in r²SCAN is typically 20 to 30% too narrow, by our tests."], "values": {"electron_mass_mₑ": 0.49, "electron_masses_by_direction_mₑ": {"at 14° from [10−1]": 0.5, "across that direction": 0.49}, "electron_density_of_states_mass_mₑ": 0.49, "effective_density_of_conduction_states_at_300_K_per_cm3": 8.6e+18, "conduction_bottom_at": "Γ", "distance_to_the_next_conduction_band_eV": 1.54, "hole_mass_mₑ": 7.1, "hole_masses_by_direction_mₑ": {"at 8° from [10−1]": 4.5, "along b": 7.7, "at 12° from [101]": 14}, "hole_density_of_states_mass_mₑ": 9.3, "effective_density_of_valence_states_at_300_K_per_cm3": 7.2e+20, "valence_top_at": "zone-boundary point k = (0, 0.5, 0)", "distance_to_the_next_valence_band_eV": 0.0}, "structure": {"cell": {"a": 7.023, "b": 4.938, "c": 9.896, "beta": 90.03}, "sites": [["Na", "4e", 0.0015, 0.2097, 0.1102], ["Na", "4e", 0.2642, 0.6837, 0.1397], ["Be", "4e", 0.499, 0.6582, 0.412], ["Si", "4e", 0.278, 0.156, 0.3419], ["O", "4e", 0.0605, 0.2354, 0.3756], ["O", "4e", 0.3143, 0.6635, 0.8787], ["O", "4e", 0.3174, 0.207, 0.1807], ["O", "4e", 0.4385, 0.168, 0.9254]], "relaxed_in": "r²SCAN", "starting_structure": "a calculated one from the Materials Project"}, "ground_state": {"method": "r²SCAN", "program": "dft", "energy_above_hull_meV_per_atom": 0, "magnetic_order": "none"}, "notes_on_the_results": {"notes": ["Two bands meet at the valence top."]}, "run_times": {"this_property": ["r²SCAN single point with band energies, 5 runs (32 atoms, 32 k-points): from 16 s (bands at 46 k-points) to 29 s (bands at 320 k-points) on 16 vCPUs, summing to 1.7 min.", "r²SCAN single point with band energies, 2 runs (32 atoms, 32 k-points): 12 s (bands at 5 k-points) and 13 s (bands at 1 k-point) on 4 vCPUs (AMD EPYC).", "BoltzTraP2, band interpolation and Boltzmann transport (32 atoms, 9 bands, 443 irreducible k-points): 18 s on 4 vCPUs (Intel Xeon).", "Together these used 31 vCPU-minutes."]}}